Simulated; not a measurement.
{"series": "Wet etching by HF, with 3 further water molecules: SiH₂(OH) bound to a substituted Si", "what_changes": "the group that leaves", "about": "These values are gathered from the members' own records, and the series may have further members that aren't given here. A pair of members is compared in the methods that have both. The methods disagree on it if two put it in opposite orders, each by more than any stated margin, and it's otherwise too close to tell if one is within that margin. Signs are counted likewise. A percentage is null where the mean size is within the margin. Agreement between methods doesn't show that they're right.", "quantities": [{"quantity": "the free-energy barrier at 25 °C, in kJ/mol, as the largest rise from the separate reactants, their complex or an intermediate", "methods_and_checks": ["Each cluster is a free molecule, whose name gives the bond that breaks after a dash, or as atoms 1 and 2 of its SMILES, and one step's rate isn't a film's etch rate. The functionals' values are def2-TZVPD single points by PySCF 2.15.1, in SMD water unless another continuum is named, on B3LYP-D4's structures, which a learned potential proposed, and with B3LYP-D4's vibrations. Any CCSD(T) is Psi4 1.11's DLPNO, with MP2's correction to the basis limit and ωB97M-V's solvation. The separate reactants are the cluster alone, and the etchant with its waters, each at 1 mol/L but for water, which is pure. Every method's barrier is along the path whose top is the lowest found by ωB97M-V, though it may start from a minimum beside that path, and every method's highest free energy is on that same path, which needn't be the lowest by the other methods. These calculations missed their check against measurements. ωB97M-V's barriers are 13 kJ/mol (17%) off on average for molecules in water, and order 49 of 53 clearly different pairs rightly, but its differences are about as far off as the measured ones are large. Against films' etch rates it's 27 kJ/mol (30%) off for Si, Ge and their compounds, and 44 (54%) too low for metals' oxides. It orders only 24 of 35 clear pairs of films rightly, and wrongly makes nitride faster than silica in dilute HF, and Ge slower than Si in H₂O₂."], "members": [{"member": "SiH₂(OH)–SiH₃", "note": "Associative.", "ωB97M-V": 82.5, "PBE0-D3(BJ)": 83.7, "r²SCAN-D4": 77.9, "LC-ωPBE-D3(BJ)": 99.1, "CCSD(T)": 94.9, "ωB97M-V in C-PCM": 92.2}, {"member": "SiH₂(OH)–SiH₂OH", "note": "Associative.", "ωB97M-V": 63.5, "PBE0-D3(BJ)": 74.8, "r²SCAN-D4": 74.7, "LC-ωPBE-D3(BJ)": 86.2, "CCSD(T)": 73.8, "ωB97M-V in C-PCM": 64.0}, {"member": "SiH₂(OH)–Si(OH)₃", "note": "Associative.", "ωB97M-V": 86.1, "PBE0-D3(BJ)": 89.7, "r²SCAN-D4": 87.3, "LC-ωPBE-D3(BJ)": 107.5, "CCSD(T)": 98.6, "ωB97M-V in C-PCM": 84.5}, {"member": "SiH₂(OH)–SiF₃", "note": "Associative.", "ωB97M-V": 30.9, "PBE0-D3(BJ)": 42.8, "r²SCAN-D4": 45.2, "LC-ωPBE-D3(BJ)": 51.9, "CCSD(T)": 50.2, "ωB97M-V in C-PCM": 42.4}, {"member": "SiH₂(OH)–SiH₂CH₃", "note": "Associative.", "ωB97M-V": 103.1, "PBE0-D3(BJ)": 102.9, "r²SCAN-D4": 97.3, "LC-ωPBE-D3(BJ)": 116.4, "CCSD(T)": 114.9, "ωB97M-V in C-PCM": 112.0}, {"member": "SiH₂(OH)–SiH₂BH₃⁻", "note": "Associative.", "ωB97M-V": 136.8, "PBE0-D3(BJ)": 130.5, "r²SCAN-D4": 120.5, "LC-ωPBE-D3(BJ)": 146.2, "CCSD(T)": 144.2, "ωB97M-V in C-PCM": 140.2}, {"member": "SiH₂(OH)–SiH₂PH₂", "note": "Associative.", "ωB97M-V": 83.1, "PBE0-D3(BJ)": 85.1, "r²SCAN-D4": 83.4, "LC-ωPBE-D3(BJ)": 101.7, "CCSD(T)": 90.8, "ωB97M-V in C-PCM": 90.8}], "agreement": {"margin": 4.0, "all methods": {"on_each_member's_sign": {"agree": 7, "disagree": 0}, "on_each_pair's_order": {"agree": 17, "disagree": 3, "too_close_to_tell": 1}}, "PBE0-D3(BJ) against ωB97M-V": {"on_each_member's_sign": {"agree": 7, "disagree": 0}, "on_each_pair's_order": {"agree": 18, "disagree": 0, "too_close_to_tell": 3}, "mean_difference": 3.36, "mean_absolute_difference_as_percent_of_the_mean_size": 6.2, "mean_absolute_difference_in_changes_between_members_as_percent_of_their_mean_size": 20.0}, "r²SCAN-D4 against ωB97M-V": {"on_each_member's_sign": {"agree": 7, "disagree": 0}, "on_each_pair's_order": {"agree": 17, "disagree": 0, "too_close_to_tell": 4}, "mean_difference": 0.0429, "mean_absolute_difference_as_percent_of_the_mean_size": 9.2, "mean_absolute_difference_in_changes_between_members_as_percent_of_their_mean_size": 32.9}, "LC-ωPBE-D3(BJ) against ωB97M-V": {"on_each_member's_sign": {"agree": 7, "disagree": 0}, "on_each_pair's_order": {"agree": 18, "disagree": 0, "too_close_to_tell": 3}, "mean_difference": 17.6, "mean_absolute_difference_as_percent_of_the_mean_size": 21.0, "mean_absolute_difference_in_changes_between_members_as_percent_of_their_mean_size": 15.1}, "CCSD(T) against ωB97M-V": {"on_each_member's_sign": {"agree": 7, "disagree": 0}, "on_each_pair's_order": {"agree": 18, "disagree": 0, "too_close_to_tell": 3}, "mean_difference": 11.6, "mean_absolute_difference_as_percent_of_the_mean_size": 13.9, "mean_absolute_difference_in_changes_between_members_as_percent_of_their_mean_size": 11.8}, "ωB97M-V in C-PCM against ωB97M-V": {"on_each_member's_sign": {"agree": 7, "disagree": 0}, "on_each_pair's_order": {"agree": 18, "disagree": 0, "too_close_to_tell": 3}, "mean_difference": 5.73, "mean_absolute_difference_as_percent_of_the_mean_size": 7.4, "mean_absolute_difference_in_changes_between_members_as_percent_of_their_mean_size": 15.8}}}, {"quantity": "the path's highest free energy above the separate reactants at 25 °C, in kJ/mol", "methods_and_checks": ["Each cluster is a free molecule, whose name gives the bond that breaks after a dash, or as atoms 1 and 2 of its SMILES, and one step's rate isn't a film's etch rate. The functionals' values are def2-TZVPD single points by PySCF 2.15.1, in SMD water unless another continuum is named, on B3LYP-D4's structures, which a learned potential proposed, and with B3LYP-D4's vibrations. Any CCSD(T) is Psi4 1.11's DLPNO, with MP2's correction to the basis limit and ωB97M-V's solvation. The separate reactants are the cluster alone, and the etchant with its waters, each at 1 mol/L but for water, which is pure. Every method's barrier is along the path whose top is the lowest found by ωB97M-V, though it may start from a minimum beside that path, and every method's highest free energy is on that same path, which needn't be the lowest by the other methods. These calculations missed their check against measurements. ωB97M-V's barriers are 13 kJ/mol (17%) off on average for molecules in water, and order 49 of 53 clearly different pairs rightly, but its differences are about as far off as the measured ones are large. Against films' etch rates it's 27 kJ/mol (30%) off for Si, Ge and their compounds, and 44 (54%) too low for metals' oxides. It orders only 24 of 35 clear pairs of films rightly, and wrongly makes nitride faster than silica in dilute HF, and Ge slower than Si in H₂O₂."], "members": [{"member": "SiH₂(OH)–SiH₃", "ωB97M-V": 82.5, "PBE0-D3(BJ)": 83.7, "r²SCAN-D4": 77.9, "LC-ωPBE-D3(BJ)": 99.1, "CCSD(T)": 94.9, "ωB97M-V in C-PCM": 92.2}, {"member": "SiH₂(OH)–SiH₂OH", "ωB97M-V": 63.5, "PBE0-D3(BJ)": 74.8, "r²SCAN-D4": 74.7, "LC-ωPBE-D3(BJ)": 86.2, "CCSD(T)": 73.8, "ωB97M-V in C-PCM": 64.0}, {"member": "SiH₂(OH)–Si(OH)₃", "ωB97M-V": 82.5, "PBE0-D3(BJ)": 89.7, "r²SCAN-D4": 87.0, "LC-ωPBE-D3(BJ)": 107.5, "CCSD(T)": 97.5, "ωB97M-V in C-PCM": 83.7}, {"member": "SiH₂(OH)–SiF₃", "ωB97M-V": 30.9, "PBE0-D3(BJ)": 42.8, "r²SCAN-D4": 45.2, "LC-ωPBE-D3(BJ)": 51.9, "CCSD(T)": 50.2, "ωB97M-V in C-PCM": 42.4}, {"member": "SiH₂(OH)–SiH₂CH₃", "ωB97M-V": 103.1, "PBE0-D3(BJ)": 102.9, "r²SCAN-D4": 97.3, "LC-ωPBE-D3(BJ)": 116.4, "CCSD(T)": 114.9, "ωB97M-V in C-PCM": 112.0}, {"member": "SiH₂(OH)–SiH₂BH₃⁻", "ωB97M-V": 136.8, "PBE0-D3(BJ)": 130.5, "r²SCAN-D4": 120.5, "LC-ωPBE-D3(BJ)": 146.2, "CCSD(T)": 144.2, "ωB97M-V in C-PCM": 140.2}, {"member": "SiH₂(OH)–SiH₂PH₂", "ωB97M-V": 83.1, "PBE0-D3(BJ)": 85.1, "r²SCAN-D4": 83.4, "LC-ωPBE-D3(BJ)": 101.7, "CCSD(T)": 90.8, "ωB97M-V in C-PCM": 90.8}], "agreement": {"margin": 4.0, "all methods": {"on_each_member's_sign": {"agree": 7, "disagree": 0}, "on_each_pair's_order": {"agree": 17, "disagree": 3, "too_close_to_tell": 1}}, "PBE0-D3(BJ) against ωB97M-V": {"on_each_member's_sign": {"agree": 7, "disagree": 0}, "on_each_pair's_order": {"agree": 18, "disagree": 0, "too_close_to_tell": 3}, "mean_difference": 3.87, "mean_absolute_difference_as_percent_of_the_mean_size": 6.9, "mean_absolute_difference_in_changes_between_members_as_percent_of_their_mean_size": 21.0}, "r²SCAN-D4 against ωB97M-V": {"on_each_member's_sign": {"agree": 7, "disagree": 0}, "on_each_pair's_order": {"agree": 17, "disagree": 0, "too_close_to_tell": 4}, "mean_difference": 0.514, "mean_absolute_difference_as_percent_of_the_mean_size": 9.8, "mean_absolute_difference_in_changes_between_members_as_percent_of_their_mean_size": 33.9}, "LC-ωPBE-D3(BJ) against ωB97M-V": {"on_each_member's_sign": {"agree": 7, "disagree": 0}, "on_each_pair's_order": {"agree": 18, "disagree": 0, "too_close_to_tell": 3}, "mean_difference": 18.1, "mean_absolute_difference_as_percent_of_the_mean_size": 21.7, "mean_absolute_difference_in_changes_between_members_as_percent_of_their_mean_size": 17.6}, "CCSD(T) against ωB97M-V": {"on_each_member's_sign": {"agree": 7, "disagree": 0}, "on_each_pair's_order": {"agree": 18, "disagree": 0, "too_close_to_tell": 3}, "mean_difference": 12.0, "mean_absolute_difference_as_percent_of_the_mean_size": 14.4, "mean_absolute_difference_in_changes_between_members_as_percent_of_their_mean_size": 13.2}, "ωB97M-V in C-PCM against ωB97M-V": {"on_each_member's_sign": {"agree": 7, "disagree": 0}, "on_each_pair's_order": {"agree": 18, "disagree": 0, "too_close_to_tell": 3}, "mean_difference": 6.13, "mean_absolute_difference_as_percent_of_the_mean_size": 7.4, "mean_absolute_difference_in_changes_between_members_as_percent_of_their_mean_size": 14.0}}}, {"quantity": "the free energy of the whole reaction with the neutral reagent, between separate molecules with no explicit water at 25 °C, in kJ/mol", "methods_and_checks": ["Each cluster is a free molecule, whose name gives the bond that breaks after a dash, or as atoms 1 and 2 of its SMILES, and one step's rate isn't a film's etch rate. The functionals' values are def2-TZVPD single points by PySCF 2.15.1, in SMD water unless another continuum is named, on B3LYP-D4's structures, which a learned potential proposed, and with B3LYP-D4's vibrations. Any CCSD(T) is Psi4 1.11's DLPNO, with MP2's correction to the basis limit and ωB97M-V's solvation. The separate reactants are the cluster alone, and the etchant with its waters, each at 1 mol/L but for water, which is pure.", "Against eight measured equilibria, ωB97M-V's net reactions are 28 kJ/mol (109%) too favourable for the four in which HF replaces a borate's OH, and 6 (47%) off on average for the rest.", "Against the NBS tables (Wagman et al., J. Phys. Chem. Ref. Data 11, Suppl. 2, 1982), ωB97M-V in SMD hydrates a lone HF 14 kJ/mol (43%) too weakly, and a water 4 kJ/mol (16%) too strongly, which by itself makes the side with HF too high."], "members": [{"member": "SiH₂(OH)–SiH₃", "ωB97M-V": -153.3, "PBE0-D3(BJ)": -130.8, "r²SCAN-D4": -148.1, "LC-ωPBE-D3(BJ)": -138.0, "CCSD(T)": -148.4, "ωB97M-V in C-PCM": -154.7}, {"member": "SiH₂(OH)–SiH₂OH", "ωB97M-V": -162.4, "PBE0-D3(BJ)": -139.7, "r²SCAN-D4": -157.0, "LC-ωPBE-D3(BJ)": -146.8, "CCSD(T)": -158.5, "ωB97M-V in C-PCM": -163.9}, {"member": "SiH₂(OH)–Si(OH)₃", "ωB97M-V": -168.5, "PBE0-D3(BJ)": -146.7, "r²SCAN-D4": -163.2, "LC-ωPBE-D3(BJ)": -152.6, "CCSD(T)": -165.5, "ωB97M-V in C-PCM": -169.9}, {"member": "SiH₂(OH)–SiF₃", "ωB97M-V": -162.9, "PBE0-D3(BJ)": -142.1, "r²SCAN-D4": -159.0, "LC-ωPBE-D3(BJ)": -147.8, "CCSD(T)": -162.2, "ωB97M-V in C-PCM": -164.3}, {"member": "SiH₂(OH)–SiH₂CH₃", "ωB97M-V": -156.4, "PBE0-D3(BJ)": -133.1, "r²SCAN-D4": -150.8, "LC-ωPBE-D3(BJ)": -140.4, "CCSD(T)": -151.6, "ωB97M-V in C-PCM": -158.3}, {"member": "SiH₂(OH)–SiH₂BH₃⁻", "ωB97M-V": -147.7, "PBE0-D3(BJ)": -125.6, "r²SCAN-D4": -142.2, "LC-ωPBE-D3(BJ)": -133.6, "CCSD(T)": -143.4, "ωB97M-V in C-PCM": -149.6}, {"member": "SiH₂(OH)–SiH₂PH₂", "ωB97M-V": -149.4, "PBE0-D3(BJ)": -125.4, "r²SCAN-D4": -142.8, "LC-ωPBE-D3(BJ)": -133.4, "CCSD(T)": -144.4, "ωB97M-V in C-PCM": -152.2}], "agreement": {"margin": 4.0, "all methods": {"on_each_member's_sign": {"agree": 7, "disagree": 0}, "on_each_pair's_order": {"agree": 16, "disagree": 0, "too_close_to_tell": 5}}, "PBE0-D3(BJ) against ωB97M-V": {"on_each_member's_sign": {"agree": 7, "disagree": 0}, "on_each_pair's_order": {"agree": 17, "disagree": 0, "too_close_to_tell": 4}, "mean_difference": 22.5, "mean_absolute_difference_as_percent_of_the_mean_size": 14.3, "mean_absolute_difference_in_changes_between_members_as_percent_of_their_mean_size": 13.4}, "r²SCAN-D4 against ωB97M-V": {"on_each_member's_sign": {"agree": 7, "disagree": 0}, "on_each_pair's_order": {"agree": 17, "disagree": 0, "too_close_to_tell": 4}, "mean_difference": 5.36, "mean_absolute_difference_as_percent_of_the_mean_size": 3.4, "mean_absolute_difference_in_changes_between_members_as_percent_of_their_mean_size": 9.2}, "LC-ωPBE-D3(BJ) against ωB97M-V": {"on_each_member's_sign": {"agree": 7, "disagree": 0}, "on_each_pair's_order": {"agree": 17, "disagree": 0, "too_close_to_tell": 4}, "mean_difference": 15.4, "mean_absolute_difference_as_percent_of_the_mean_size": 9.8, "mean_absolute_difference_in_changes_between_members_as_percent_of_their_mean_size": 8.2}, "CCSD(T) against ωB97M-V": {"on_each_member's_sign": {"agree": 7, "disagree": 0}, "on_each_pair's_order": {"agree": 16, "disagree": 0, "too_close_to_tell": 5}, "mean_difference": 3.8, "mean_absolute_difference_as_percent_of_the_mean_size": 2.4, "mean_absolute_difference_in_changes_between_members_as_percent_of_their_mean_size": 17.9}, "ωB97M-V in C-PCM against ωB97M-V": {"on_each_member's_sign": {"agree": 7, "disagree": 0}, "on_each_pair's_order": {"agree": 17, "disagree": 0, "too_close_to_tell": 4}, "mean_difference": -1.76, "mean_absolute_difference_as_percent_of_the_mean_size": 1.1, "mean_absolute_difference_in_changes_between_members_as_percent_of_their_mean_size": 5.8}}}]}